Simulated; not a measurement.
{"formula": "SrCu2Sn2", "space_group": "I4/mmm", "property": "optical response and colour of a metal", "method": {"name": "r²SCAN", "program": "dft", "known_error": "In our tests on 21 metals, its reflectance near 633 nm missed the measured one by 4 percentage points in the median, but by 19 to 28 in copper, TiN and AuAl₂, and in an earlier test by 38 in VN."}, "notes": ["The spectrum is that of independent particles, without local fields or spin–orbit coupling. The free electrons' damping isn't calculated, but taken as 0.1 eV. The transitions between bands are smeared by 0.1 eV, and their lifetimes, which would smooth peaks and dips, are left out.", "A reflectance is a flat surface's at normal incidence, and the colour is that of its mirror reflection in daylight. They and ε are means over polarisations. The film is free-standing and has that mean ε, and the sunlight is AM1.5G. The sphere is far smaller than the wavelength, and a value for a range is a mean over photon energy. The dip is the lowest clear local minimum from 390 to 750 nm, and its place is only rough.", "r²SCAN puts the filled d bands of Cu too high, so any transitions from them begin too low, in a true metal by some tenths of an eV.", "The lowest plasmon is taken as the first energy at which ε₁ rises through zero with an ε₂ under 2, or under 5 if that zero is sharp. The strongest peak of energy loss can lie far higher. Over 8 eV ε₁ often grazes zero, so the plasmon can be many eV wide, and another zero could have counted. Its energy hasn't been tested against measurement."], "structure": {"cell": {"a": 4.523, "c": 10.979}, "sites": [["Sr", "2a", 0, 0, 0], ["Cu", "4d", 0, 0.5, 0.25], ["Sn", "4e", 0, 0, 0.3674]], "relaxed_in": "r²SCAN", "starting_structure": "a calculated one from the Open Quantum Materials Database"}, "values": {"unscreened_plasma_energy_of_free_electrons_eV": 5.65, "least_unscreened_plasma_energy_over_polarisations_eV": 5.26, "polarisation_of_plasmon_and_onset": "along c", "lowest_plasmon_eV": 12.43, "interband_onset_eV": null, "reflectance_percent": {"450 nm": 53, "550 nm": 44, "633 nm": 38, "650 nm": 37}, "permittivity_at_633_nm": {"ε1": 5.5, "ε2": 11}, "dip_in_reflectance": {"wavelength_nm": 680, "reflectance_percent": 35}, "interband_ε2": {"0.5 eV": 26, "0.75 eV": 13, "1 eV": 11, "1.25 eV": 8.4, "1.5 eV": 7.2, "2 eV": 12, "3 eV": 12, "5 eV": 6.3}, "colour_CIELAB": {"L*": 72, "a*": -1, "b*": -8, "C*": 8}, "sunlight_absorbed_by_an_opaque_piece_percent": 44, "daylight_through_a_10_nm_film_percent": 31, "width_of_hyperbolic_range_eV": 0.0, "absorption_of_a_small_sphere_in_water_um2_per_um3": {"400 to 700 nm": 16, "700 to 1350 nm": 11}, "mean_interband_ε2_from_800_to_2500_nm": 12}, "ground_state": {"method": "r²SCAN", "program": "dft", "energy_above_hull_meV_per_atom": 25, "magnetic_order": "none"}, "notes_on_the_results": {"notes": ["The free electrons' plasma energy is 5.65 eV (5.3 across c and 6.4 along c). The plasmon is given for light polarised along c, where the crystal conducts best. That polarisation's ε₁ first rises through zero at 1.74 eV, but with an ε₂ of 7.9 that is too damped to count as a plasmon. The lowest zero that is sharp, or has little loss, is the plasmon at 12.43 eV.", "Up to 8 eV, the mean ε₂ of the transitions between bands has a local peak of 17 at 2.6 eV. For light polarised along c, the ε₂ of the transitions between bands is already over 1 at 0.3 eV, the lowest energy that is looked at, so no onset is given. A clear window, in which it stays under 1 just above the plasmon, is looked for only where the plasmon lies under 5 eV.", "At 633 nm, depending on the polarisation, it reflects 36% across c and 44% along c, a contrast of 8 points.", "Between 0.5 and 5 eV, a small sphere of it in water absorbs with its most prominent peak at 1.62 eV, where its cross-section for each volume is 19 μm² per μm³ and ε is −4.3 + 7.0i for the polarisation that absorbs most. By 5 eV that cross-section has risen further, to 85. The sphere's plasmon needs ε₁ near −3.5 and a small ε₂.", "From 2.17 eV to 2.77 eV, ε₁ is negative for one polarisation and positive for another, and that is the widest of several such stretches. But to count as hyperbolic it has to be larger in size than ε₂ in both, and no such range is 0.05 eV wide. Within that stretch it comes nearest at 2.58 eV, where ε is 5.7 + 19i across c and −4.0 + 14i along c.", "The remaining notes are on the crystal's structure and ground state.", "The crystal lies 25 meV per atom above another structure of this formula, one from the Materials Project in space group C2/m."]}, "run_times": {"this_property": ["r²SCAN single point with independent-particle optics (5 atoms, 512 k-points, 77 bands, k·p interpolation between the k-points): 1.7 min on 4 vCPUs (Intel Xeon)."]}}